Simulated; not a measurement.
{"formula": "CsOsO4", "space_group": "I4_1/a", "property": "relaxed structure and formation energy", "method": {"name": "r²SCAN", "program": "dft", "known_error": "On oxides and halides in our tests, it missed measured formation enthalpies by 0.07 eV per atom and volumes by 1% on average. Its competing phases and elements may have used any of our builds. Put on one zero, their energies agreed within 0.13 meV per atom in nine of ten, but about one magnetic run in fifty ended in another state."}, "notes": ["The values with spin–orbit coupling rest on a further run, with no atom moved and the spins started along c. All the others leave it out.", "The hull is built from a list of measured and predicted phases of these elements, in the same method. Most of those were relaxed by a learned potential and then loosely by DFT, which in a few left the potential's cell as it was.", "In our tests the cohesive energies of 22 transition metals missed by 0.4 eV per atom on average, and a compound carries its elements' errors in proportion.", "The formation energy is relative to bcc Cs, hcp Os and O₂ molecules.", "r²SCAN can choose the wrong magnetic order, or give one to a crystal that really has none."], "caution": "Some of these results are doubtful; see the notes after them.", "structure": {"origin_choice": 2, "cell": {"a": 6.109, "c": 13.887}, "sites": [["Cs", "4a", 0, 0.25, 0.125], ["Os", "4b", 0, 0.25, 0.625], ["O", "16f", 0.0898, 0.0222, 0.6892]], "relaxed_in": "r²SCAN", "before_relaxation": {"source": "a calculated one, made by putting other elements into a structure from the Materials Project or the Crystallography Open Database and relaxing it with the learned potential PET-OMat", "space_group": "I4_1/a", "origin_choice": 2, "cell": {"a": 6.214, "c": 14.151}, "sites": [["Cs", "4a", 0, 0.25, 0.125], ["Os", "4b", 0, 0.25, 0.625], ["O", "16f", 0.1028, 0.0344, 0.6928]]}}, "values": {"formation_energy_eV_per_atom": -1.4, "energy_above_hull_meV_per_atom": 0, "cohesive_energy_eV_per_atom": 4.76, "band_gap_eV": 0.56, "gap_is_direct": false, "least_direct_gap_eV": 0.7, "density_g_per_cm3": 4.96, "volume_Å3_per_atom": 21.59, "magnetic_order": "antiferromagnetic", "kind_of_order_is_decided_in_this_method": true, "net_moment_μB_per_formula_unit": 0.0, "formation_energy_with_spin_orbit_eV_per_atom": -1.399, "band_gap_with_spin_orbit_eV": 0.55, "dimensions_of_bonding": 3, "is_polar": false, "nearest_neighbours_Å": {"Os–O": 1.74, "Cs–O": 3.12}, "neighbours": {"Cs": "8 O (4 at 3.12 and 4 at 3.14 Å) [distorted CsO₈ triangular dodecahedron]", "Os": "4 O at 1.74 Å [OsO₄ tetrahedron, angles 105 to 118°]", "O": "1 Os at 1.74 Å and 2 Cs at 3.12 and 3.14 Å"}, "lowest_mixture_of_other_formulas": [{"formula": "Cs2Os2O9", "space_group": "P1", "share_of_atoms": 0.433, "formation_energy_eV_per_atom": -1.338, "structure_is_from": "our own calculations"}, {"formula": "CsOs2O6", "space_group": "Fd-3m", "share_of_atoms": 0.3, "formation_energy_eV_per_atom": -1.361, "structure_is_from": "the Materials Project"}, {"formula": "Cs2OsO5", "space_group": "P6_3/m", "share_of_atoms": 0.267, "formation_energy_eV_per_atom": -1.513, "structure_is_by_analogy": true}], "energy_above_that_mixture_meV_per_atom": -9}, "notes_on_the_results": {"notes": ["DFT reaches this structure both by itself and after a learned potential has taken the relaxation's first steps. No distortion of lower symmetry was looked for, except any that an order of spins or orbitals brings, so the crystal may be unstable against one.", "Another structure of this formula, one built by analogy with a form of CsReO₄, in space group Pnma, lies 5 meV per atom above the crystal, which counts as a tie, and its volume is about 6% smaller.", "The band gap is indirect, from the zone-boundary point k = (0.5, 0, 0.5) to the zone-boundary point k = (0, 0, 1). The least direct gap lies at the zone-boundary point k = (0, 0, 1). Here k is in the reciprocal axes of the conventional cell.", "Where a spin is spread over several atoms, as here, the gap in r²SCAN was typically about half of HSE06's in our tests."]}, "run_times": {"relaxation_and_ground_state": ["r²SCAN single point, 7 runs (12 atoms): from 7 s (4×4×4 k-mesh, light settings) to 58 s (144 k-points, spin-polarised) on 4 vCPUs (Intel Xeon), summing to 2.5 min.", "r²SCAN single point, 6 runs (spin-polarised): from 5 s (12 atoms, 6×6×6 k-mesh) to 15 s (24 atoms, 32 k-points, light settings) on 16 vCPUs, summing to 52 s.", "r²SCAN relaxation, 2 runs (12 atoms, spin-polarised): 14 s (144 k-points, 9 steps) and 14 s (32 k-points, 5 steps) on 16 vCPUs.", "r²SCAN single point with band energies, 2 runs (12 atoms, 144 k-points, spin-polarised): 8 s (bands at 33 k-points) and 13 s (bands at 85 k-points) on 16 vCPUs (AMD EPYC).", "r²SCAN single point with band energies (12 atoms, 4×4×4 k-mesh, bands at 9 k-points, spin-polarised): 24 s on 4 vCPUs (Intel Xeon).", "r²SCAN+SOC single point with band energies (12 atoms, 4×4×4 k-mesh, bands at 9 k-points): 10 s on 16 vCPUs (AMD EPYC).", "Together these used 41 vCPU-minutes."]}}